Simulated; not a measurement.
{"formula": "Cr2(SO4)3", "space_group": "R-3", "property": "relaxed structure and ground state", "method": {"name": "HSEsol", "program": "dft", "in_general": "The crystal is relaxed with density functional theory in a plane-wave PAW code, using HSEsol, a hybrid of PBEsol with a quarter of exact exchange at short range, with spin. DFT starts from a learned potential's guess (PET-MAD or PET-OMat) where that lies near the starting structure, and from the starting structure too where the guess goes far. A few collinear magnetic orders are tried wherever a moment survives, and the relaxation keeps the starting symmetry unless such an order lowers it. All this is at 0 K, for perfectly ordered crystals, without zero-point energy, spin–orbit coupling, a Hubbard U or long-range dispersion forces. Here r²SCAN relaxes each crystal first and searches its magnetic orders. HSEsol then relaxes it again on a coarser k-mesh, and its energy is corrected to the usual mesh by the change that r²SCAN shows between the two. In HSE06, where we tested it, that leaves an error of about 2 meV per atom in an insulator, and up to 20 in a metal. Where both functionals give a crystal no moments and a gap of over 0.15 eV, and r²SCAN shows that the coarser mesh displaces its structure, that is corrected in the same way.", "caveats": ["HSEsol keeps HSE06's screening length, which HSE06's authors chose partly by its agreement with 13 solids' measured band gaps, and this crystal may have been among them."]}, "values": {"volume_Å3_per_atom": 12.23, "density_g_per_cm3": 3.13, "formation_energy_eV_per_atom": -1.787, "band_gap_eV": 4.8, "least_direct_gap_eV": 4.86, "magnetic_order": "antiferromagnetic", "net_spin_moment_μB_per_formula_unit": 0.0, "largest_atomic_spin_moment_μB": 2.41}, "structure": {"cell": {"a": 8.113, "c": 21.885}, "sites": [["Cr", "6c", 0, 0, 0.1441], ["Cr", "6c", 0, 0, 0.3492], ["S", "18f", 0.0024, 0.29, 0.7494], ["O", "18f", 0.0098, 0.8057, 0.193], ["O", "18f", 0.0304, 0.2029, 0.0895], ["O", "18f", 0.0812, 0.2238, 0.701], ["O", "18f", 0.0815, 0.2263, 0.4006]], "relaxed_in": "HSEsol", "starting_structure": "a measured one from the Crystallography Open Database", "before_relaxation": {"space_group": "R-3", "cell": {"a": 8.124, "c": 21.944}, "sites": [["Cr", "6c", 0, 0, 0.1439], ["Cr", "6c", 0, 0, 0.3492], ["S", "18f", 0.0023, 0.2908, 0.7493], ["O", "18f", 0.0073, 0.8036, 0.1927], ["O", "18f", 0.0349, 0.2049, 0.0891], ["O", "18f", 0.0824, 0.2252, 0.7009], ["O", "18f", 0.0849, 0.2271, 0.4008]]}}, "measured": ["Measured at an unlisted temperature: a = 8.124 Å and c = 21.944 Å (Zeitschrift für Kristallographie 204, 57, 1993; COD 9011500). The relaxed volume is 0.5% smaller. In the measured cell, the relaxed fractional coordinates put every atom within 0.04 Å of its measured place."], "notes_on_the_results": {"notes": ["Relaxed Cr₂(SO₄)₃: space group R-3, 34 atoms in the primitive cell, 12.23 Å³ per atom, 3.13 g/cm³", "Neighbours: Cr1 and Cr2 have 6 O at 1.93 to 1.97 Å [CrO₆ octahedron, angles 85 to 97°]. S has 4 O (3 at 1.46 and 1 at 1.47 Å). O1, O2, O3 and O4 have 1 S at 1.46 to 1.47 Å and 1 Cr at 1.93 to 1.97 Å (S–O–Cr 138 to 153°).", "Formation energy: −1.787 eV per atom, from antiferromagnetic bcc Cr (space group Im-3m), orthorhombic S₈ (space group Fddd) and O₂ molecules.", "Magnetism: antiferromagnetic, with no net moment. Spins are opposed in all of the Cr1–Cr2 pairs at 4.49 Å and in all of the Cr2–Cr2 pairs at 4.73 Å. The spins form alternating (012) layers, 2.4 to 3.5 Å apart. The moments within atomic spheres, whose radii are about 0.4 of each atom's shortest bond and so grow with it, are Cr1 ±2.41, Cr2 ±2.41 μB. r²SCAN searched the magnetic orders from 19 collinear starts, and its best with opposed spins was then relaxed in HSEsol, as were parallel spins. In HSEsol it lies 3.2 meV per Cr below them. In r²SCAN itself, the best order with opposed spins lies 3.4 meV per Cr below parallel spins.", "r²SCAN had relaxed the crystal to 12.40 Å³ per atom.", "Band gap (HSEsol): 4.80 eV, indirect, from the zone-boundary point k = (0.5, 0, 0.5) to the zone-boundary point k = (0, 0.5, 1). The least direct gap is 4.86 eV, at a point near k = (0, 0.28, 0.41). On this structure r²SCAN's gap is 2.99 eV, and its least direct gap is 3.03 eV. Here k is in the reciprocal axes of the conventional cell."]}, "run_times": {"this_calculation": ["The learned potential PET-OMat, first guess at the structure, which DFT may not use (34 atoms): 10 s on 4 vCPUs (AMD EPYC).", "r²SCAN single point, 19 runs (spin-polarised): from 4 s (34 atoms, 25 k-points) to 26 s (34 atoms, 98 k-points) on 16 vCPUs, summing to 4.0 min.", "r²SCAN single point, 9 runs (34 atoms, 16 k-points): from 7 s (light settings) to 12 s (spin-polarised) on 4 vCPUs (AMD EPYC), summing to 89 s.", "r²SCAN relaxation (34 atoms, 25 k-points, spin-polarised, 6 steps): 13 s on 16 vCPUs (Intel Xeon).", "HSEsol single point, 4 runs (34 atoms, 16 k-points, spin-polarised): 94 s to 3.0 min each on 16 vCPUs (AMD EPYC), summing to 9.0 min.", "PBEsol+U single point, 2 runs (34 atoms, 9 k-points, spin-polarised): 6 to 10 s each on 4 vCPUs (AMD EPYC).", "HSEsol relaxation, 2 runs (34 atoms, 16 k-points, spin-polarised, 8 steps): 8.5 to 20 min each on 16 vCPUs.", "r²SCAN single point with band energies, 3 runs (34 atoms, 100 k-points, spin-polarised): from 35 s (bands at 45 k-points) to 45 s (bands at 59 k-points) on 16 vCPUs (AMD EPYC), summing to 1.9 min.", "HSEsol single point with band energies (34 atoms, 16 k-points, bands at 2 k-points, spin-polarised): 2.9 min on 16 vCPUs (AMD EPYC).", "Together these used 13 vCPU-hours."]}}